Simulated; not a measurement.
{"formula": "AgCuS", "space_group": "Pnma", "property": "self-trapping of a carrier as a small polaron", "of": {"carrier": "hole"}, "method": {"name": "r²SCAN supercell at one k-point, searched from several distortions in PBEsol, with the carrier's self-interaction avoided by taking its energy from an orbital of the distorted, neutral cell and its forces from a run with a twentieth of it", "program": "VASP 6.6.1, with our DFT code for the permittivities", "known_error": "In 34 cases in oxides and halides, of which only three were free holes, it agreed with measurement on whether a carrier traps itself."}, "notes": ["A starting distortion around a single atom was calculated for Cu and S, and for no other element.", "The remaining notes are on the crystal's structure and ground state.", "A measured crystal that otherwise matches it is reported with a distortion to a lower symmetry, which the calculated one lacks.", "r²SCAN puts Cu's and Ag's filled d levels too high, so such a compound's gap is typically 0.6 to 1.1 eV too narrow, and can close."], "structure": {"cell": {"a": 8.156, "b": 3.98, "c": 6.577}, "sites": [["Ag", "4c", 0.0127, 0.25, 0.1787], ["Cu", "4c", 0.24, 0.25, 0.8015], ["S", "4c", 0.2268, 0.25, 0.4519]], "relaxed_in": "r²SCAN", "starting_structure": "a measured one from the Crystallography Open Database"}, "values": {"trapping_energy_eV": 0.0}, "ground_state": {"method": "r²SCAN", "program": "our DFT code", "energy_above_hull_meV_per_atom": 17, "magnetic_order": "none"}, "notes_on_the_results": {"notes": ["The supercell has 48 atoms, and its images lie 10.3 Å apart. In that cell, at one mean-value k-point, away from Γ, VASP relaxed five starting distortions with PBEsol, in which none bound the hole, and then the likeliest of them with r²SCAN. In r²SCAN, at that k-point, the undistorted cell's highest filled orbital is 66% on Cu, 27% on S and 6% on Ag, counting only what lies within spheres about the atoms.", "No self-trapped hole was found. From the likeliest starting structure it spread too far to count as localised in both functionals, even when the forces that it exerts on the atoms were artificially increased. So the trapping energy is given as 0. A large polaron, wider than the cell, isn't ruled out.", "The remaining notes are on the crystal's structure and ground state.", "The crystal's relaxation began in space group Pmc2_1 with 12 atoms in the primitive cell, and ended within 0.03 Å of the higher symmetry of space group Pnma."]}, "run_times": {"this_property": ["Our DFT code, r²SCAN single point (12 atoms, 54 k-points): 10 s on 4 vCPUs (AMD EPYC).", "Our DFT code, r²SCAN DFPT Γ-point phonons, permittivity and Born charges with their ground state (12 atoms, 200 k-points, further k-points of its own for the field's response): 2.1 min on 16 vCPUs (AMD EPYC)."]}}